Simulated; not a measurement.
{"formula": "V3GeC2", "space_group": "P6_3/mmc", "property": "plasma frequency and Fermi velocity", "method": {"name": "r²SCAN", "program": "The DFT code and BoltzTraP2 26.3.1", "known_error": "In our tests on 28 metals, its plasma frequencies missed the measured ones by 13% in the median and were mostly too high, most of all in the magnets Fe and FeSn, at 1.7 and 2.6 times the measured."}, "notes": ["BoltzTraP2 interpolated the bands from 2544 irreducible k-points. The sums over the Fermi surface are at 300 K, without spin–orbit coupling, averaged over magnetic domains. The plasma frequency is Drude's, unscreened. All electrons are taken to have one mean free path λ, which isn't calculated. Correlations that make electrons heavier are left out.", "These are the figures of the magnetic order that is given, and can change much with that order."], "caution": "The crystal's structure or ground state is in some doubt; see the notes after the results.", "structure": {"cell": {"a": 2.96, "c": 17.144}, "sites": [["V", "2a", 0, 0, 0], ["V", "4f", "1/3", "2/3", 0.1324], ["Ge", "2b", 0, 0, 0.25], ["C", "4f", "1/3", "2/3", 0.5712]], "relaxed_in": "r²SCAN", "starting_structure": "a calculated one, made by putting other elements into a structure from the Materials Project or the Crystallography Open Database and relaxing it with the learned potential PET-OMat"}, "values": {"plasma_frequency_eV": 3.63, "rms_fermi_velocity_1e5_m_per_s": 2.76, "resistivity_times_mean_free_path_1e-16_ohm_m2": 11.5, "lowest_plasma_frequency_eV": 2.83, "highest_plasma_frequency_eV": 3.97, "resistivity_times_mean_free_path_along_best_axis_1e-16_ohm_m2": 10.1, "resistivity_times_mean_free_path_along_worst_axis_1e-16_ohm_m2": 15.8}, "ground_state": {"method": "r²SCAN", "program": "dft", "energy_above_hull_meV_per_atom": 33, "magnetic_order": "antiferromagnetic"}, "notes_on_the_results": {"notes": ["The plasma frequency is 3.97 eV in the ab plane and 2.83 along c, with a root mean square of 3.63. On their own k-mesh, these sums have 0.72 states per eV and atom at the Fermi level.", "The resistivity times λ is 10.1 × 10⁻¹⁶ Ω m² in the ab plane and 15.8 along c, with a harmonic mean of 11.5.", "The remaining notes are on the crystal's structure and ground state.", "DFT often gives a metal weak moments that the real one lacks, so this one's may not be real."]}, "run_times": {"this_property": ["r²SCAN single point with band energies, 16 runs (24 atoms, 450 k-points, spin-polarised): from 46 s (bands at 68 k-points) to 2.4 min (bands at 424 k-points) on 16 vCPUs (AMD EPYC), summing to 26 min.", "BoltzTraP2, band interpolation and Boltzmann transport, 5 runs (24 atoms, 28 bands): from 6 s (68 irreducible k-points) to 43 s (2,544 irreducible k-points) on 4 vCPUs (Intel Xeon), summing to 74 s.", "Together these used 7.0 vCPU-hours."]}}